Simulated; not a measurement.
{"material": "amorphous La₀.₆Ta₀.₄O₁.₉ on monolayer MoS₂", "family": "amorphous insulators on monolayer channels", "design": {"channel": "MoS2", "host": "La", "guest": "Ta", "share": 0.4, "nitrogen": 0}, "what": "one periodic stack of amorphous La₀.₆Ta₀.₄O₁.₉ and monolayer MoS₂, with two interfaces", "formula": "La22Mo12Ta14H8O72S24", "method": "A stack is periodic, with one perfect trigonal prismatic sheet of 12 formula units between the two faces of a film of the insulator. The film was melted and quenched alone by the learned potential PET-MAD, with every mass set to 25 u, and four hydrogens on each face, which extra anions balance (two H₂O in an oxide). Restraints kept it within 21 Å, the anions apart, and each hydrogen on an anion near its face. That potential, with D3's dispersion, laid the sheet on the film and set the stack's height. Then r²SCAN+rVV10 relaxed its atoms for up to about eight steps at Γ, and r²SCAN at one other k-point lined up the sheet and the film's middle by the potentials at their atoms. The insulator's edges are medians over 6 cells of the glass alone, which PET-MAD quenched and r²SCAN relaxed. They are from PBE0 with 1/ε∞ of exact exchange, in one snapshot of PET-MAD's zero-point and 300 K vibrations. The sheet is cut from the 2H crystal, as r²SCAN+rVV10 relaxes that. Its edges are the free sheet's in HSE06, each moved as spin–orbit coupling moves r²SCAN's. The code is our DFT code, but for the crystal, the spin–orbit shifts and the glass's ε∞, which are VASP's.", "check_against_measurements": {"summary": "This method failed its check, against 20 barriers for holes by photoemission on MoS₂ and WS₂ of one or more layers. A change of insulator was 1.31 eV off (root mean square), where 0.5 was allowed and predicting no change gives 1.28. The values were 1.0 eV off, and the worst, one each of TiO₂ and ZnO, 2.5 eV. Three changes of channel on silica were 0.95 eV off, against 0.57. Six conduction edges by internal photoemission were from 0.4 eV too low to 1.4 eV too high. These figures are from before hydrogen was tethered to the anions in the melt. The channel's gap, which the barrier for electrons subtracts, is unchecked, as are the density, the permittivity and the bonds.", "properties": {}}, "caveats": ["The barriers rest on the dipoles of the film's faces, which the potential and the assumed amount of hydrogen set, and the standard errors leave that out. The potential feels no long-range field, and nothing keeps a film unpolarised. So a stack's barriers are for the film's middle, between faces whose own can differ by 2 eV. An insulator that is grown on a sheet may meet it quite differently, and its screening of the sheet's gap isn't included.", "A stack has a gap if r²SCAN gives it over 0.3 eV at its one k-point. The others are averaged in, and the mean is unsound if they are the majority.", "By our own rule, a cell is partly crystallised if its cations' strongest Bragg peak is over half a perfect crystal's. Glassy ones have 0.15 to 0.4 of it, and some lie between.", "The hybrid's gaps of these glasses can miss those of real films by about 2 eV either way. Silica's is 9.9 eV against a measured 8.9 (Afanas'ev and Stesmans, 2000).", "The quick quench leaves defects in some films, such as molecules of water, or silicon with under four anions."], "this_stack": {"electron_barrier_ev": 3.219, "hole_barrier_ev": 0.566, "r2scan_gap_at_one_k_point_ev": 1.875}, "mean_of_all_stacks": {"electron_barrier_ev": 3.2, "hole_barrier_ev": 0.585, "percent_with_a_gap": 100.0}, "partly_crystallised": false, "strongest_bragg_peak_of_the_cations": 0.311, "closest_pair_across_without_hydrogen": {"atoms": "S–O", "angstrom": 2.99}, "hydrogens_on_no_anion": 0, "oxygens_with_two_or_more_hydrogens": 2, "quench_ps": 14.7, "structure_from_learned_potential": {"lattice_angstrom": [[11.0, 0.0, 0.0], [-5.5, 9.526, 0.0], [0.0, 0.0, 24.999]], "sites_fractional": [["Mo", 0.1595, 0.6641, 0.0606], ["S", 0.8248, 0.3297, 0.997], ["S", 0.8228, 0.3278, 0.1212], ["Mo", 0.3249, 0.9962, 0.0589], ["S", 0.9921, 0.662, 0.9988], ["S", 0.991, 0.664, 0.122], ["Mo", 0.1567, 0.1625, 0.0594], ["S", 0.825, 0.8303, 0.999], ["S", 0.8247, 0.8305, 0.1219], ["Mo", 0.3237, 0.4965, 0.0598], ["S", 0.9906, 0.1632, 0.9976], ["S", 0.9901, 0.1624, 0.1235], ["Mo", 0.4905, 0.8302, 0.0596], ["S", 0.1578, 0.4984, 0.9984], ["S", 0.1576, 0.4962, 0.1225], ["Mo", 0.49, 0.3287, 0.0593], ["S", 0.1576, 0.9959, 0.9966], ["S", 0.1589, 0.9972, 0.1212], ["Mo", 0.6568, 0.6634, 0.0603], ["S", 0.3236, 0.3298, 0.9972], ["S", 0.3233, 0.329, 0.1214], ["Mo", 0.8241, 0.9976, 0.0601], ["S", 0.4908, 0.6633, 0.9977], ["S", 0.4904, 0.6639, 0.122], ["Mo", 0.6571, 0.1627, 0.0588], ["S", 0.3244, 0.829, 0.9975], ["S", 0.326, 0.8321, 0.122], ["Mo", 0.8238, 0.4953, 0.0599], ["S", 0.4909, 0.1633, 0.9967], ["S", 0.4911, 0.1625, 0.1208], ["Mo", 0.9923, 0.8303, 0.0598], ["S", 0.6573, 0.4977, 0.9983], ["S", 0.6568, 0.4958, 0.1219], ["Mo", 0.9909, 0.3293, 0.06], ["S", 0.6572, 0.9959, 0.9972], ["S", 0.6567, 0.9973, 0.1214], ["O", 0.9391, 0.2052, 0.3951], ["La", 0.1309, 0.6789, 0.3397], ["La", 0.5045, 0.1453, 0.5651], ["Ta", 0.9876, 0.538, 0.7462], ["O", 0.1461, 0.775, 0.433], ["Ta", 0.243, 0.1618, 0.4735], ["O", 0.4162, 0.9239, 0.4974], ["O", 0.2253, 0.3918, 0.7756], ["Ta", 0.7578, 0.9558, 0.805], ["O", 0.156, 0.3908, 0.8923], ["O", 0.3942, 0.8493, 0.3843], ["O", 0.2282, 0.3131, 0.4527], ["O", 0.6132, 0.0053, 0.8268], ["La", 0.2052, 0.3849, 0.3641], ["Ta", 0.0837, 0.3117, 0.8315], ["O", 0.023, 0.0194, 0.4637], ["La", 0.1167, 0.9173, 0.834], ["O", 0.4328, 0.2194, 0.6332], ["O", 0.0595, 0.8499, 0.3389], ["O", 0.3501, 0.6452, 0.3199], ["O", 0.9981, 0.428, 0.8087], ["O", 0.6703, 0.0217, 0.4482], ["La", 0.604, 0.3445, 0.699], ["O", 0.869, 0.5742, 0.4913], ["O", 0.044, 0.0354, 0.6659], ["La", 0.7362, 0.2638, 0.8305], ["O", 0.4938, 0.473, 0.8094], ["O", 0.4601, 0.7264, 0.4616], ["La", 0.8233, 0.8228, 0.6988], ["O", 0.6358, 0.7609, 0.787], ["O", 0.04, 0.4358, 0.3131], ["O", 0.872, 0.5197, 0.3572], ["O", 0.2666, 0.9803, 0.7572], ["Ta", 0.4592, 0.9178, 0.316], ["O", 0.787, 0.0141, 0.7343], ["Ta", 0.6716, 0.4484, 0.4819], ["La", 0.5715, 0.7235, 0.3807], ["Ta", 0.8655, 0.0637, 0.4478], ["O", 0.7119, 0.2978, 0.4973], ["O", 0.0934, 0.779, 0.6243], ["La", 0.5328, 0.5933, 0.6105], ["Ta", 0.8527, 0.3931, 0.2991], ["O", 0.9162, 0.4972, 0.2334], ["O", 0.8949, 0.1498, 0.8382], ["O", 0.177, 0.1797, 0.8336], ["O", 0.8168, 0.9206, 0.3891], ["O", 0.6172, 0.8961, 0.3058], ["O", 0.1678, 0.6211, 0.7189], ["La", 0.9745, 0.4173, 0.4879], ["O", 0.7266, 0.4368, 0.8818], ["La", 0.1497, 0.2795, 0.6883], ["Ta", 0.6467, 0.4834, 0.3512], ["O", 0.7133, 0.8407, 0.8876], ["La", 0.2424, 0.0604, 0.3172], ["O", 0.7682, 0.4376, 0.7735], ["O", 0.9349, 0.192, 0.5064], ["O", 0.8212, 0.8073, 0.6057], ["O", 0.281, 0.0839, 0.4117], ["La", 0.8751, 0.629, 0.5952], ["Ta", 0.8971, 0.3349, 0.6399], ["O", 0.579, 0.1367, 0.7423], ["La", 0.9643, 0.0285, 0.57], ["O", 0.3505, 0.2598, 0.7291], ["O", 0.9718, 0.2224, 0.6187], ["O", 0.1156, 0.1754, 0.3154], ["Ta", 0.5816, 0.8845, 0.5173], ["O", 0.9834, 0.6977, 0.7723], ["O", 0.4296, 0.8504, 0.7434], ["O", 0.978, 0.4658, 0.5835], ["La", 0.4085, 0.6307, 0.7465], ["O", 0.413, 0.2156, 0.2434], ["O", 0.7756, 0.201, 0.2967], ["O", 0.8906, 0.5014, 0.6764], ["La", 0.9294, 0.7839, 0.4161], ["O", 0.3913, 0.9325, 0.6281], ["La", 0.521, 0.1157, 0.4273], ["La", 0.2432, 0.6897, 0.6167], ["O", 0.6642, 0.3905, 0.2901], ["O", 0.6458, 0.0267, 0.5684], ["O", 0.2025, 0.0959, 0.5459], ["O", 0.3196, 0.5055, 0.6586], ["O", 0.1816, 0.5581, 0.4187], ["O", 0.74, 0.6752, 0.3372], ["O", 0.475, 0.7443, 0.5689], ["La", 0.7496, 0.6209, 0.8244], ["Ta", 0.3621, 0.2844, 0.8024], ["Ta", 0.2795, 0.732, 0.4614], ["O", 0.1877, 0.6361, 0.5226], ["La", 0.8746, 0.0657, 0.3119], ["La", 0.5988, 0.9826, 0.6712], ["O", 0.3176, 0.9, 0.8491], ["O", 0.4466, 0.2514, 0.4892], ["O", 0.6294, 0.484, 0.551], ["Ta", 0.4286, 0.9844, 0.7893], ["O", 0.6717, 0.5896, 0.4336], ["O", 0.5854, 0.7645, 0.6778], ["O", 0.9296, 0.7497, 0.8871], ["O", 0.6885, 0.5762, 0.6709], ["O", 0.4659, 0.462, 0.3515], ["O", 0.7019, 0.238, 0.6366], ["O", 0.2961, 0.8586, 0.2772], ["O", 0.4588, 0.1928, 0.8234], ["O", 0.4931, 0.0952, 0.3321], ["O", 0.7566, 0.8899, 0.5047], ["O", 0.9021, 0.9022, 0.8022], ["O", 0.6283, 0.351, 0.4068], ["La", 0.2399, 0.0038, 0.666], ["O", 0.9705, 0.3389, 0.7092], ["H", 0.51, 0.2755, 0.2563], ["H", 0.3624, 0.6227, 0.2838], ["H", 0.8519, 0.5145, 0.2133], ["H", 0.4189, 0.2095, 0.205], ["H", 0.63, 0.8284, 0.9057], ["H", 0.708, 0.436, 0.9196], ["H", 0.9438, 0.6979, 0.9153], ["H", 0.7822, 0.8603, 0.9158]]}, "structure_after_r2scan": {"lattice_angstrom": [[11.0, 0.0, 0.0], [-5.5, 9.526, 0.0], [0.0, 0.0, 24.999]], "sites_fractional": [["Mo", 0.1835, 0.6686, 0.0693], ["S", 0.8502, 0.3353, 0.0065], ["S", 0.8495, 0.3348, 0.1317], ["Mo", 0.3492, 0.001, 0.0688], ["S", 0.0165, 0.6682, 0.0069], ["S", 0.0167, 0.6692, 0.1313], ["Mo", 0.1827, 0.1686, 0.0688], ["S", 0.8499, 0.8357, 0.0078], ["S", 0.85, 0.8353, 0.1324], ["Mo", 0.3488, 0.5019, 0.0688], ["S", 0.0155, 0.1683, 0.0065], ["S", 0.0171, 0.1691, 0.1319], ["Mo", 0.5161, 0.8355, 0.0692], ["S", 0.1824, 0.5021, 0.0066], ["S", 0.1828, 0.502, 0.1318], ["Mo", 0.5151, 0.335, 0.069], ["S", 0.1824, 0.0013, 0.0064], ["S", 0.1835, 0.0023, 0.1316], ["Mo", 0.6828, 0.6689, 0.0698], ["S", 0.3486, 0.3352, 0.0061], ["S", 0.3485, 0.3357, 0.1312], ["Mo", 0.8498, 0.0022, 0.0697], ["S", 0.5169, 0.6691, 0.0067], ["S", 0.5151, 0.6684, 0.1317], ["Mo", 0.6836, 0.1687, 0.0689], ["S", 0.3496, 0.8346, 0.0064], ["S", 0.3497, 0.8355, 0.1317], ["Mo", 0.8495, 0.5014, 0.0693], ["S", 0.5161, 0.1684, 0.0064], ["S", 0.5164, 0.1679, 0.1307], ["Mo", 0.0165, 0.8354, 0.0694], ["S", 0.6826, 0.5025, 0.0073], ["S", 0.682, 0.5011, 0.1319], ["Mo", 0.0164, 0.3354, 0.0691], ["S", 0.6837, 0.0021, 0.0068], ["S", 0.6828, 0.0023, 0.132], ["O", 0.9318, 0.22, 0.3943], ["La", 0.1254, 0.6839, 0.3339], ["La", 0.5037, 0.1457, 0.5615], ["Ta", 0.9815, 0.5227, 0.7442], ["O", 0.1377, 0.7781, 0.4286], ["Ta", 0.2345, 0.1641, 0.4708], ["O", 0.4097, 0.9237, 0.494], ["O", 0.2183, 0.3781, 0.7775], ["Ta", 0.7404, 0.9374, 0.8061], ["O", 0.1303, 0.3685, 0.8971], ["O", 0.3867, 0.8548, 0.3793], ["O", 0.223, 0.3177, 0.4505], ["O", 0.599, 0.994, 0.825], ["La", 0.2041, 0.3941, 0.3616], ["Ta", 0.0713, 0.2963, 0.8335], ["O", 0.0138, 0.0239, 0.4596], ["La", 0.1007, 0.9006, 0.8282], ["O", 0.4269, 0.2176, 0.629], ["O", 0.0541, 0.8515, 0.334], ["O", 0.3533, 0.6642, 0.3134], ["O", 0.9927, 0.4168, 0.8074], ["O", 0.6598, 0.0168, 0.4423], ["La", 0.5896, 0.3374, 0.6967], ["O", 0.8612, 0.5733, 0.4889], ["O", 0.0304, 0.0288, 0.6618], ["La", 0.7251, 0.2479, 0.8245], ["O", 0.4933, 0.453, 0.795], ["O", 0.4501, 0.7258, 0.4561], ["La", 0.8178, 0.8221, 0.6942], ["O", 0.6111, 0.7433, 0.796], ["O", 0.0314, 0.4364, 0.3088], ["O", 0.8632, 0.5157, 0.3604], ["O", 0.2485, 0.9595, 0.7521], ["Ta", 0.4519, 0.9209, 0.3103], ["O", 0.7657, 0.9948, 0.735], ["Ta", 0.6648, 0.4478, 0.4779], ["La", 0.5734, 0.743, 0.3768], ["Ta", 0.8582, 0.0688, 0.4439], ["O", 0.7045, 0.2957, 0.4895], ["O", 0.087, 0.7755, 0.6198], ["La", 0.5265, 0.5878, 0.6078], ["Ta", 0.846, 0.4049, 0.2982], ["O", 0.9286, 0.5423, 0.2399], ["O", 0.8829, 0.1377, 0.8351], ["O", 0.1606, 0.1642, 0.8331], ["O", 0.8179, 0.935, 0.3826], ["O", 0.617, 0.9103, 0.3005], ["O", 0.1613, 0.6052, 0.7167], ["La", 0.9677, 0.4183, 0.4817], ["O", 0.7167, 0.4251, 0.8782], ["La", 0.134, 0.2728, 0.6861], ["Ta", 0.6376, 0.4932, 0.3504], ["O", 0.7518, 0.8772, 0.8928], ["La", 0.2348, 0.0641, 0.3136], ["O", 0.762, 0.4224, 0.7683], ["O", 0.9221, 0.1926, 0.5037], ["O", 0.8076, 0.7983, 0.6002], ["O", 0.2702, 0.0863, 0.4081], ["La", 0.869, 0.6241, 0.5909], ["Ta", 0.8859, 0.3327, 0.6365], ["O", 0.5649, 0.1269, 0.7402], ["La", 0.9495, 0.0251, 0.5653], ["O", 0.3217, 0.2307, 0.7243], ["O", 0.9598, 0.2174, 0.6165], ["O", 0.1145, 0.1859, 0.3124], ["Ta", 0.572, 0.8802, 0.5128], ["O", 0.9765, 0.6798, 0.7749], ["O", 0.4189, 0.8408, 0.7403], ["O", 0.9688, 0.4608, 0.5791], ["La", 0.3998, 0.6212, 0.743], ["O", 0.4137, 0.2344, 0.242], ["O", 0.7638, 0.2137, 0.2891], ["O", 0.8886, 0.5003, 0.673], ["La", 0.9247, 0.79, 0.412], ["O", 0.3839, 0.9284, 0.6244], ["La", 0.5097, 0.1143, 0.4228], ["La", 0.2366, 0.6861, 0.6123], ["O", 0.6618, 0.4085, 0.2873], ["O", 0.641, 0.0211, 0.5647], ["O", 0.1877, 0.0968, 0.5429], ["O", 0.3114, 0.4935, 0.656], ["O", 0.1739, 0.5627, 0.4132], ["O", 0.7397, 0.6853, 0.3366], ["O", 0.467, 0.7375, 0.5639], ["La", 0.7396, 0.6027, 0.8154], ["Ta", 0.3427, 0.2692, 0.7965], ["Ta", 0.2712, 0.7353, 0.4567], ["O", 0.18, 0.6376, 0.5178], ["La", 0.8719, 0.0877, 0.3094], ["La", 0.5893, 0.9775, 0.6693], ["O", 0.3004, 0.8853, 0.846], ["O", 0.4363, 0.2466, 0.487], ["O", 0.6212, 0.4765, 0.548], ["Ta", 0.4125, 0.9721, 0.7862], ["O", 0.6666, 0.5923, 0.4303], ["O", 0.5737, 0.7574, 0.6758], ["O", 0.8971, 0.7503, 0.8877], ["O", 0.6802, 0.5726, 0.6718], ["O", 0.4601, 0.4771, 0.347], ["O", 0.6908, 0.234, 0.6335], ["O", 0.2895, 0.8681, 0.271], ["O", 0.435, 0.1738, 0.8195], ["O", 0.4849, 0.0977, 0.328], ["O", 0.748, 0.8883, 0.4979], ["O", 0.8833, 0.8788, 0.7955], ["O", 0.6061, 0.351, 0.4034], ["La", 0.2312, 0.0022, 0.6599], ["O", 0.9513, 0.3273, 0.7078], ["H", 0.5078, 0.2981, 0.2579], ["H", 0.3671, 0.6345, 0.2787], ["H", 0.8656, 0.5719, 0.2261], ["H", 0.4358, 0.1951, 0.2114], ["H", 0.6695, 0.8417, 0.9153], ["H", 0.7097, 0.4347, 0.9161], ["H", 0.9066, 0.6988, 0.9169], ["H", 0.806, 0.8259, 0.8986]]}, "definitions": "The barrier for holes is the channel's valence edge less the insulator's, and that for electrons is the insulator's conduction edge less the channel's. By our own rule, the glass's valence edge passes over one filled level for every 20 anions, which in oxides usually puts it 0.2 to 0.7 eV under the highest, and with nitrogen can put it further. Its conduction edge passes over up to as many empty levels that are spread over fewer than ten atoms.", "run_times": ["r²SCAN and HSE06 on the channel in our DFT code, 2 runs (3 to 12 atoms): 8 to 30 s each on 16 vCPUs (AMD EPYC, Intel Xeon).", "melt, quench and vibrations of the glass with PET-MAD, 6 runs (93 atoms): 707 to 1,874 s each on 4 vCPUs (AMD EPYC, Intel Xeon).", "r²SCAN relaxation of the glass in our DFT code, 6 runs (93 atoms): 169 to 746 s each on 16 vCPUs (AMD EPYC, Intel Xeon).", "levels of the glass in our DFT code, once with HSE06 and twice with dielectric-dependent PBE0, 6 runs (93 atoms): 213 to 417 s each on 16 vCPUs (AMD EPYC, Intel Xeon).", "melt and quench of the film with PET-MAD, 16 runs (116 atoms): 1,809 to 2,712 s each on 4 vCPUs (AMD EPYC).", "relaxation of the sheet on the film with PET-MAD and D3, 16 runs (152 atoms): 348 to 884 s each on 4 vCPUs (AMD EPYC).", "r²SCAN+rVV10 relaxation of the stack in our DFT code, 16 runs (152 atoms): 69 to 183 s each on 16 vCPUs (AMD EPYC, Intel Xeon)."]}